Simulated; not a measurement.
{"material": "amorphous SiO₂/largely crystalline HfO₂ with an oxide layer of 75% P and 25% Al", "family": "dipole layers between amorphous silica and largely crystalline hafnia", "design": {"dopant": "P", "codopant": "Al", "share": 25}, "added_cations_1e14_per_cm2": {"Al": 1.81, "P": 5.44}, "method": "Learned potentials made this structure. NEP89 quenched the two films, and PET-MAD relaxed them, and then, with every mass set to 25 u, melted the middle of the stack at 5000 K, held it at 3200 K for 4.5 ps, cooled it to 1400 K in 9 ps and then to 100 K, and relaxed it. r²SCAN at 500 eV (PAW, Γ point, dipole correction) then relaxed it for up to 12 steps, towards 0.12 eV/Å. Atoms tagged 0 stayed where the potentials put them, and those tagged 2 moved as one body. The undoped stacks' and crystalline oxides' values were calculated beforehand in the DFT code, with the same PAW files. A threshold shift is the vacuum step of a blank, which is the same stack with a layer of HfO₂, less this stack's. In trials with P alone, no chain of bonds joined the silica to the hafnia in 3 of 16 cells. The shift of such a cell is that of two separate faces with the oxide between them, and not of a bonded gate stack.", "check_against_measurements": "This method missed its check: for six elements, differences between mean shifts were 0.32 V off, where 0.25 was allowed and predicting no change gives 0.44. That supports a large change's direction, and not its size. The other quantities are unchecked. Measured with Al alone, in other stacks: +40 mV for each 10¹⁴/cm² (Suarez-Segovia et al., IEEE Electron Device Letters), and +0.12 V for 0.56 nm of its oxide (Zheng et al., IEEE Transactions on Electron Devices, 2022). No measured shift was compared for P.", "limits": "There is no silicon channel, gate metal or fixed charge, and the layer was put at the interface by hand. The potentials have no explicit long-range electrostatics. PET-MAD's energies favour large dipoles more than r²SCAN's do, so it probably exaggerates differences between layers. The slab's free faces can set its gap. The melt's height is fixed by an assumed volume for each oxide, which the added thickness mostly repeats.", "note": "This is one small glass. Its step scatters from glass to glass by 0.6 to 1.2 V, depending on the layer, so only the mean of many is a prediction. A state's shares are as the DFT code divides it among the atoms, and another division would give other shares.", "zero_of_the_shifts": "The blank only adds HfO₂ to HfO₂, which should shift nothing, yet its vacuum step lies 0.26 ± 0.05 V from that of the stack with no layer, for an unknown cause. So the zero of these shifts is unsure by about that much, and those from the blank were mostly more negative than the measured ones.", "threshold_shift_of_all_cells_V": {"mean": -0.291, "standard_error": 0.093, "cells": 126, "mean_from_the_stack_with_no_layer": -0.027}, "r2SCAN": {"vacuum_step_hafnia_less_silica_eV": -1.984, "slab_gap_eV": 2.572, "highest_filled_state_shares": {"Si": 0.01, "O": 0.94, "Hf": 0.0, "P": 0.05, "Al": 0.0}, "lowest_empty_state_shares": {"Si": 0.0, "O": 0.42, "Hf": 0.57, "P": 0.0, "Al": 0.0}, "threshold_shift_V": 1.362, "largest_force_left_eV_per_angstrom": 0.205, "dopants": {"Al": {"effective_coordination_number": 3.88, "oxygen_bond_angstrom": 1.767, "share_of_its_oxygens_on_Si": 0.0, "share_of_its_oxygens_on_Hf": 0.38}, "P": {"effective_coordination_number": 3.91, "oxygen_bond_angstrom": 1.532, "share_of_its_oxygens_on_Si": 0.09, "share_of_its_oxygens_on_Hf": 0.61}}, "Si_O_Si_bridges": 44, "oxygens_on_one_Si": 8, "O_O_bonds": 0}, "structure_from_the_learned_potentials": {"cell_angstrom": [10.5, 10.5, 30.0], "elements": "Si O O Si Si O O O O Si O O O Si O Si O Si O O O O Si O Si Si Si Si O O Si O O O Si Si Si Si O O O O Si O O O Si O O O O O O O O Si O O O O O O O O O Si O Si O Si O Si O O O Hf O O Hf O Hf Hf Hf O O Hf Hf O Hf O O O Hf O Hf O O O O O Hf Hf O O Hf O Hf O O O O O O Hf Hf O O Hf O O O O O Hf O Hf O O O Hf O Hf O O O Hf Hf O O Hf O O O O O O O O O O O P O O O P P O O Al P O O P O O Al O P O", "tags": "01111010111010101101110001110011001101001000010100111111110111100010000121221121212121122221121111212221221111211112212212112222221221121211212111111111111111111111111111", "positions_angstrom": [[6.169, 8.598, 8.484], [0.028, 0.08, 11.936], [9.97, 3.176, 9.727], [9.394, 10.037, 10.917], [7.965, 4.02, 12.877], [3.147, 6.063, 6.724], [3.704, 6.236, 10.787], [7.966, 6.501, 5.981], [5.3, 8.098, 9.733], [7.663, 7.832, 11.946], [9.797, 7.996, 15.989], [3.481, 0.656, 8.144], [6.173, 1.452, 13.398], [1.668, 5.991, 7.415], [6.113, 7.296, 12.024], [1.436, 3.488, 6.115], [1.899, 9.429, 13.31], [1.489, 0.33, 12.592], [7.749, 8.847, 8.675], [0.389, 6.086, 13.917], [4.958, 1.106, 10.176], [1.563, 7.507, 11.47], [9.06, 3.06, 6.461], [9.16, 4.525, 7.105], [2.323, 1.757, 8.332], [10.342, 4.009, 11.068], [5.306, 2.843, 13.081], [2.059, 6.317, 10.478], [2.502, 4.258, 5.102], [5.231, 5.897, 5.324], [8.835, 7.86, 9.389], [8.923, 4.561, 11.683], [0.892, 1.212, 8.853], [1.892, 6.64, 8.894], [4.775, 7.478, 11.118], [1.022, 3.018, 13.761], [6.396, 6.218, 6.468], [2.514, 8.087, 12.665], [6.425, 4.864, 7.406], [9.197, 1.808, 7.494], [8.367, 7.498, 13.331], [5.918, 7.503, 7.324], [6.14, 3.351, 6.828], [2.119, 2.193, 6.779], [5.834, 2.175, 7.898], [2.904, 2.653, 9.592], [3.899, 4.96, 5.752], [3.902, 8.54, 11.972], [10.445, 3.09, 5.521], [4.702, 3.563, 6.079], [2.826, 6.881, 13.728], [2.548, 0.734, 11.417], [1.038, 5.077, 10.763], [0.415, 3.074, 12.26], [6.37, 3.936, 12.539], [3.615, 1.79, 10.81], [8.118, 4.821, 14.241], [8.982, 0.77, 9.935], [7.493, 2.953, 5.946], [4.546, 3.09, 14.475], [8.236, 7.034, 10.64], [9.997, 8.857, 9.935], [0.101, 3.23, 15.082], [9.209, 6.753, 8.312], [0.376, 6.528, 6.494], [5.028, 0.92, 8.563], [8.023, 9.399, 11.545], [9.854, 1.72, 8.977], [5.696, 10.062, 8.063], [9.309, 6.097, 6.864], [1.32, 4.409, 7.475], [1.89, 5.726, 14.382], [7.374, 10.21, 23.08], [4.719, 6.204, 17.244], [2.121, 2.474, 24.846], [5.625, 3.846, 23.37], [8.23, 6.364, 19.903], [9.027, 8.829, 21.139], [3.876, 6.429, 24.473], [0.203, 6.341, 20.435], [2.124, 3.844, 23.373], [7.178, 7.924, 20.642], [9.124, 9.096, 23.373], [5.9, 6.186, 21.058], [5.627, 5.284, 24.896], [5.003, 1.612, 21.3], [0.405, 4.312, 20.419], [7.373, 7.684, 22.889], [0.376, 6.431, 24.473], [0.372, 7.683, 22.888], [9.124, 7.725, 24.846], [4.116, 4.601, 19.054], [2.449, 6.75, 17.698], [5.626, 0.034, 24.896], [0.43, 3.803, 16.991], [3.371, 7.038, 19.71], [0.905, 7.733, 18.488], [9.084, 4.046, 21.295], [2.122, 7.724, 24.848], [0.783, 2.337, 19.523], [2.124, 9.095, 23.374], [7.376, 6.43, 24.472], [3.869, 7.683, 22.89], [5.979, 8.203, 19.017], [0.375, 1.181, 24.471], [0.374, 10.208, 23.082], [0.384, 8.393, 20.436], [5.386, 3.663, 21.23], [5.566, 9.094, 21.318], [2.019, 5.681, 16.013], [0.371, 2.432, 22.886], [2.159, 4.204, 13.843], [2.144, 9.01, 21.166], [9.18, 6.4, 14.725], [7.306, 4.706, 20.504], [9.124, 0.034, 24.896], [3.868, 2.432, 22.887], [3.889, 2.341, 16.113], [0.376, 4.96, 23.083], [2.125, 0.033, 24.897], [1.341, 5.154, 18.414], [5.622, 2.476, 24.842], [2.302, 4.311, 21.23], [3.965, 5.493, 20.872], [2.127, 5.282, 24.898], [3.875, 1.182, 24.471], [9.122, 2.476, 24.842], [3.875, 4.959, 23.083], [5.622, 7.725, 24.844], [9.125, 3.846, 23.37], [6.702, 0.805, 20.546], [7.375, 1.182, 24.469], [3.874, 10.208, 23.083], [0.371, 10.32, 19.242], [2.237, 2.931, 16.784], [5.624, 9.096, 23.372], [3.937, 9.051, 20.14], [7.37, 2.435, 22.886], [3.845, 0.651, 20.24], [9.824, 6.277, 18.444], [9.126, 5.284, 24.896], [9.641, 4.247, 18.771], [7.376, 4.961, 23.08], [9.911, 1.612, 17.571], [6.537, 5.172, 18.498], [5.154, 8.885, 16.431], [3.649, 0.322, 16.151], [9.775, 5.465, 16.586], [7.449, 7.464, 16.48], [4.14, 2.733, 11.989], [8.266, 9.866, 16.504], [7.658, 1.355, 13.955], [7.201, 2.977, 19.485], [5.146, 3.614, 17.08], [3.532, 9.47, 18.25], [7.53, 1.521, 19.503], [8.63, 8.458, 16.828], [8.871, 8.233, 18.334], [8.409, 2.442, 13.115], [5.92, 7.624, 17.372], [10.381, 1.218, 19.058], [8.283, 0.042, 13.917], [2.723, 8.347, 16.289], [5.167, 4.848, 17.963], [7.603, 1.923, 15.437], [7.267, 0.99, 18.119], [8.346, 1.05, 16.73], [1.601, 1.478, 13.768], [3.739, 9.399, 16.718], [9.028, 1.291, 19.925]]}, "structure_after_r2SCAN": {"cell_angstrom": [10.5, 10.5, 30.0], "elements": "Si O O Si Si O O O O Si O O O Si O Si O Si O O O O Si O Si Si Si Si O O Si O O O Si Si Si Si O O O O Si O O O Si O O O O O O O O Si O O O O O O O O O Si O Si O Si O Si O O O Hf O O Hf O Hf Hf Hf O O Hf Hf O Hf O O O Hf O Hf O O O O O Hf Hf O O Hf O Hf O O O O O O Hf Hf O O Hf O O O O O Hf O Hf O O O Hf O Hf O O O Hf Hf O O Hf O O O O O O O O O O O P O O O P P O O Al P O O P O O Al O P O", "tags": "01111010111010101101110001110011001101001000010100111111110111100010000121221121212121122221121111212221221111211112212212112222221221121211212111111111111111111111111111", "positions_angstrom": [[6.169, 8.598, 8.484], [0.019, 0.12, 11.944], [9.976, 3.18, 9.724], [9.403, 10.052, 10.909], [7.948, 4.055, 12.85], [3.147, 6.063, 6.724], [3.695, 6.254, 10.805], [7.966, 6.501, 5.981], [5.301, 8.104, 9.733], [7.659, 7.866, 11.958], [10.031, 7.833, 16.275], [3.481, 0.656, 8.144], [5.986, 1.666, 13.564], [1.668, 5.991, 7.415], [6.11, 7.327, 12.026], [1.436, 3.488, 6.115], [1.894, 9.472, 13.285], [1.491, 0.379, 12.577], [7.749, 8.847, 8.675], [0.334, 6.206, 13.951], [4.952, 1.135, 10.178], [1.555, 7.544, 11.441], [9.06, 3.06, 6.461], [9.16, 4.525, 7.105], [2.323, 1.757, 8.332], [10.334, 4.018, 11.06], [5.218, 3.062, 13.062], [2.052, 6.33, 10.477], [2.502, 4.258, 5.102], [5.231, 5.897, 5.324], [8.84, 7.868, 9.386], [8.907, 4.572, 11.659], [0.892, 1.212, 8.853], [1.892, 6.64, 8.894], [4.773, 7.494, 11.117], [0.998, 3.054, 13.762], [6.396, 6.218, 6.468], [2.506, 8.135, 12.628], [6.425, 4.864, 7.406], [9.197, 1.808, 7.494], [8.324, 7.546, 13.377], [5.918, 7.503, 7.324], [6.14, 3.351, 6.828], [2.119, 2.193, 6.779], [5.834, 2.175, 7.898], [2.901, 2.681, 9.567], [3.899, 4.96, 5.752], [3.901, 8.577, 11.947], [10.445, 3.09, 5.521], [4.702, 3.563, 6.079], [2.805, 6.932, 13.69], [2.555, 0.784, 11.414], [1.033, 5.089, 10.785], [0.353, 3.082, 12.279], [6.351, 4.066, 12.503], [3.615, 1.838, 10.792], [8.148, 4.846, 14.222], [8.976, 0.778, 9.933], [7.493, 2.953, 5.946], [4.43, 3.456, 14.407], [8.254, 7.06, 10.664], [10.002, 8.871, 9.931], [0.122, 3.22, 15.122], [9.209, 6.753, 8.312], [0.376, 6.528, 6.494], [5.028, 0.92, 8.563], [8.042, 9.418, 11.55], [9.854, 1.72, 8.977], [5.696, 10.062, 8.063], [9.309, 6.097, 6.864], [1.32, 4.409, 7.475], [1.845, 5.815, 14.362], [7.592, 10.452, 22.982], [4.872, 6.372, 17.095], [2.338, 2.716, 24.747], [5.842, 4.088, 23.272], [8.4, 6.573, 19.708], [9.22, 9.036, 21.07], [4.094, 6.671, 24.375], [0.326, 6.595, 20.362], [2.342, 4.086, 23.274], [7.38, 8.104, 20.534], [9.341, 9.338, 23.275], [6.162, 6.326, 20.894], [5.844, 5.526, 24.798], [5.182, 1.783, 21.216], [0.583, 4.615, 20.372], [7.59, 7.926, 22.79], [0.594, 6.673, 24.375], [0.589, 7.925, 22.79], [9.342, 7.968, 24.748], [4.313, 4.77, 18.912], [2.595, 6.921, 17.625], [5.843, 0.276, 24.798], [0.508, 3.896, 16.987], [3.567, 7.179, 19.628], [1.108, 7.943, 18.437], [9.258, 4.256, 21.213], [2.339, 7.966, 24.75], [0.967, 2.613, 19.434], [2.341, 9.337, 23.276], [7.593, 6.673, 24.374], [4.086, 7.925, 22.791], [6.09, 8.376, 18.93], [0.592, 1.424, 24.372], [0.592, 10.451, 22.984], [0.58, 8.62, 20.354], [5.622, 3.82, 21.086], [5.773, 9.293, 21.218], [2.023, 5.806, 15.989], [0.588, 2.674, 22.788], [2.063, 4.297, 13.808], [2.364, 9.212, 21.071], [9.129, 6.441, 14.771], [7.577, 4.836, 20.216], [9.342, 0.276, 24.798], [4.085, 2.674, 22.789], [3.97, 2.5, 16.007], [0.593, 5.202, 22.985], [2.342, 0.275, 24.799], [1.409, 5.356, 18.355], [5.839, 2.718, 24.744], [2.51, 4.543, 21.141], [4.22, 5.639, 20.744], [2.344, 5.525, 24.8], [4.092, 1.424, 24.373], [9.339, 2.718, 24.744], [4.092, 5.201, 22.985], [5.839, 7.967, 24.746], [9.342, 4.088, 23.272], [6.918, 1.018, 20.52], [7.592, 1.424, 24.371], [4.091, 10.45, 22.985], [0.585, 10.575, 19.196], [2.368, 3.094, 16.742], [5.841, 9.338, 23.274], [4.156, 9.206, 20.015], [7.587, 2.677, 22.788], [4.094, 0.824, 20.085], [9.972, 6.498, 18.282], [9.343, 5.526, 24.798], [9.707, 4.504, 18.808], [7.593, 5.203, 22.982], [10.065, 1.851, 17.558], [6.725, 5.332, 18.269], [5.276, 9.054, 16.314], [3.729, 0.46, 16.053], [9.727, 5.41, 16.547], [7.635, 7.791, 16.466], [4.106, 2.838, 11.942], [8.93, 10.052, 16.3], [7.495, 1.428, 13.991], [7.377, 3.062, 19.202], [5.276, 3.761, 16.924], [3.638, 9.552, 18.132], [7.747, 1.63, 19.423], [8.897, 8.666, 16.865], [9.008, 8.574, 18.391], [8.288, 2.452, 13.109], [6.049, 7.817, 17.278], [10.574, 1.464, 19.038], [7.938, 0.052, 13.883], [2.852, 8.467, 16.153], [5.333, 5.006, 17.79], [7.613, 1.98, 15.478], [7.593, 0.879, 18.121], [8.566, 1.185, 16.678], [1.614, 1.528, 13.754], [3.848, 9.533, 16.594], [9.241, 1.531, 19.924]]}, "run_times": ["melt and quench of 2 cells with the learned potential PET-MAD, 64 runs (170 atoms): 2,314 to 6,516 s each on 4 vCPUs (AMD EPYC, Intel Xeon).", "r²SCAN relaxation, 128 runs (170 atoms): 113 to 1,440 s each on 16 vCPUs (AMD EPYC, Intel Xeon).", "HSE06 single point, 3 runs (170 atoms): 576 to 967 s each on 16 vCPUs (AMD EPYC, Intel Xeon)."]}